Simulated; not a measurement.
{"material": "amorphous SiO₂/largely crystalline HfO₂ with an oxide layer of 75% Ba and 25% B", "family": "dipole layers between amorphous silica and largely crystalline hafnia", "design": {"dopant": "B", "codopant": "Ba", "share": 75}, "added_cations_1e14_per_cm2": {"B": 1.81, "Ba": 5.44}, "method": "Learned potentials made this structure. NEP89 quenched the two films, and PET-MAD relaxed them, and then, with every mass set to 25 u, melted the middle of the stack at 5000 K, held it at 3200 K for 4.5 ps, cooled it to 1400 K in 9 ps and then to 100 K, and relaxed it. r²SCAN at 500 eV (PAW, Γ point, dipole correction) then relaxed it for up to 12 steps, towards 0.12 eV/Å. Atoms tagged 0 stayed where the potentials put them, and those tagged 2 moved as one body. The undoped stacks' and crystalline oxides' values were calculated beforehand in the DFT code, with the same PAW files. A threshold shift is the vacuum step of a blank, which is the same stack with a layer of HfO₂, less this stack's.", "check_against_measurements": "This method missed its check: for six elements, differences between mean shifts were 0.32 V off, where 0.25 was allowed and predicting no change gives 0.44. That supports a large change's direction, and not its size. The other quantities are unchecked. No measured shift was compared for B. No measured shift was compared for Ba.", "limits": "There is no silicon channel, gate metal or fixed charge, and the layer was put at the interface by hand. The potentials have no explicit long-range electrostatics. PET-MAD's energies favour large dipoles more than r²SCAN's do, so it probably exaggerates differences between layers. The slab's free faces can set its gap. The melt's height is fixed by an assumed volume for each oxide, which the added thickness mostly repeats.", "note": "This is one small glass. Its step scatters from glass to glass by 0.6 to 1.2 V, depending on the layer, so only the mean of many is a prediction. A state's shares are as the DFT code divides it among the atoms, and another division would give other shares.", "zero_of_the_shifts": "The blank only adds HfO₂ to HfO₂, which should shift nothing, yet its vacuum step lies 0.26 ± 0.05 V from that of the stack with no layer, for an unknown cause. So the zero of these shifts is unsure by about that much, and those from the blank were mostly more negative than the measured ones.", "threshold_shift_of_all_cells_V": {"mean": -1.201, "standard_error": 0.093, "cells": 127, "mean_from_the_stack_with_no_layer": -0.94}, "r2SCAN": {"vacuum_step_hafnia_less_silica_eV": -0.196, "slab_gap_eV": 3.915, "highest_filled_state_shares": {"Si": 0.0, "O": 0.92, "Hf": 0.05, "Ba": 0.03, "B": 0.0}, "lowest_empty_state_shares": {"Si": 0.2, "O": 0.71, "Hf": 0.01, "Ba": 0.07, "B": 0.01}, "threshold_shift_V": -1.657, "largest_force_left_eV_per_angstrom": 0.578, "dopants": {"B": {"effective_coordination_number": 2.4, "oxygen_bond_angstrom": 1.313, "share_of_its_oxygens_on_Si": 0.0, "share_of_its_oxygens_on_Hf": 0.4}, "Ba": {"effective_coordination_number": 5.38, "oxygen_bond_angstrom": 2.683, "share_of_its_oxygens_on_Si": 0.31, "share_of_its_oxygens_on_Hf": 0.58}}, "Si_O_Si_bridges": 46, "oxygens_on_one_Si": 4, "O_O_bonds": 0}, "structure_from_the_learned_potentials": {"cell_angstrom": [10.5, 10.5, 29.0], "elements": "Si Si Si O O O O O Si O O O O O O O O O Si O Si O O O Si O O O O O Si O Si O O Si Si O Si Si Si O O O Si O O O Si O O Si O Si Si O O O O O O O O Si O O O Si Si O Si Si Hf O O Hf Hf O Hf O O O O O O Hf O Hf O Hf Hf O O Hf Hf O O O O Hf O O Hf O O O O Hf Hf Hf O Hf O O O O O Hf O O O O O Hf O Hf Hf O Hf O O O Hf O Hf O O O O O Hf O O O Ba O B Ba O O B O O Ba Ba O O Ba Ba O O", "tags": "10100011001001011011010010101011010110001111011001101101000110010101100012212221222112122222121212221112112111221111212111212122111122222121112111111111111111111", "positions_angstrom": [[5.535, 7.916, 11.016], [5.356, 6.507, 5.655], [5.552, 1.528, 8.974], [4.18, 5.397, 5.494], [1.628, 4.806, 5.422], [1.114, 8.47, 7.589], [4.495, 1.993, 10.118], [5.247, 3.962, 12.223], [8.049, 5.33, 5.866], [6.78, 2.412, 8.319], [9.602, 2.158, 12.9], [6.089, 2.103, 5.803], [2.906, 4.525, 7.718], [3.184, 2.285, 12.168], [0.042, 10.028, 5.79], [0.148, 4.602, 11.791], [5.915, 6.4, 11.587], [6.75, 5.894, 5.061], [2.884, 5.592, 8.974], [6.34, 9.098, 11.786], [1.043, 8.726, 5.996], [5.714, 8.018, 9.435], [2.514, 9.02, 5.437], [9.442, 9.755, 8.123], [0.544, 1.943, 9.216], [4.476, 9.098, 7.341], [3.973, 8.023, 11.311], [7.927, 3.803, 6.375], [2.866, 10.383, 11.338], [8.487, 1.21, 6.572], [0.287, 4.759, 10.24], [2.012, 1.51, 9.68], [0.017, 8.71, 8.746], [4.135, 8.304, 14.026], [3.513, 2.834, 5.781], [3.129, 1.398, 10.794], [9.649, 1.003, 11.825], [0.571, 7.324, 5.336], [4.574, 1.642, 6.154], [4.758, 7.742, 8.175], [4.714, 2.476, 12.811], [9.915, 1.434, 10.262], [6.329, 0.358, 9.822], [5.765, 1.257, 12.321], [0.358, 5.767, 5.775], [0.621, 3.517, 9.262], [0.842, 9.116, 10.077], [5.62, 6.753, 7.237], [9.351, 6.058, 8.301], [1.482, 5.793, 9.759], [9.25, 5.098, 9.603], [4.083, 9.208, 5.76], [3.979, 5.169, 10.154], [3.342, 7.699, 12.805], [9.804, 0.37, 6.994], [9.588, 7.456, 9.066], [4.896, 7.964, 5.036], [0.142, 5.61, 7.396], [4.504, 1.344, 7.759], [8.18, 0.284, 11.785], [3.53, 5.998, 12.748], [0.369, 1.413, 7.699], [4.37, 0.25, 5.336], [4.58, 5.353, 11.656], [9.456, 5.36, 5.04], [1.818, 8.269, 12.521], [3.315, 7.041, 8.341], [1.471, 9.515, 11.517], [6.63, 0.19, 11.415], [8.207, 6.273, 7.187], [3.06, 4.377, 6.095], [7.349, 2.369, 6.783], [6.233, 7.489, 18.231], [9.886, 5.214, 23.908], [6.39, 8.021, 23.964], [8.157, 10.095, 19.848], [1.14, 9.172, 23.533], [9.888, 10.464, 23.909], [8.137, 3.922, 23.537], [6.758, 10.349, 16.056], [1.138, 7.702, 22.142], [1.137, 5.178, 21.95], [2.887, 5.214, 23.904], [6.105, 7.025, 16.366], [6.329, 3.81, 20.106], [2.888, 1.338, 22.434], [1.133, 0.983, 18.236], [8.14, 9.171, 23.537], [6.385, 2.772, 23.965], [6.387, 1.335, 22.439], [1.138, 3.922, 23.532], [8.136, 2.451, 22.151], [7.951, 0.802, 18.012], [2.889, 6.588, 22.434], [8.009, 5.062, 19.872], [4.646, 10.428, 21.951], [4.536, 6.234, 18.338], [2.889, 8.024, 23.959], [4.644, 5.178, 21.952], [4.638, 3.922, 23.534], [0.742, 3.469, 18.852], [2.917, 6.378, 20.372], [1.196, 10.113, 19.743], [8.139, 7.701, 22.148], [6.426, 9.029, 19.93], [8.275, 5.242, 14.88], [8.137, 5.175, 21.954], [2.98, 7.647, 18.724], [8.231, 4.346, 16.59], [2.786, 2.412, 18.555], [4.641, 7.702, 22.146], [9.886, 1.336, 22.437], [2.967, 9.034, 20.207], [1.397, 0.106, 14.932], [9.704, 2.983, 16.463], [6.418, 6.355, 20.196], [8.137, 10.426, 21.954], [6.294, 2.418, 18.61], [6.388, 5.212, 23.911], [9.745, 1.143, 20.198], [7.974, 5.922, 18.016], [2.668, 2.733, 16.628], [1.136, 10.427, 21.95], [9.942, 2.111, 18.305], [9.891, 8.024, 23.96], [4.695, 10.184, 19.817], [4.642, 9.172, 23.535], [1.136, 2.451, 22.143], [1.246, 5.137, 19.813], [4.657, 1.062, 18.298], [6.435, 1.082, 20.264], [9.865, 5.932, 20.224], [6.39, 6.586, 22.438], [4.639, 2.453, 22.145], [9.887, 6.587, 22.436], [6.389, 10.462, 23.913], [2.89, 10.465, 23.903], [4.597, 3.544, 18.351], [2.886, 2.774, 23.958], [8.378, 3.385, 18.779], [4.606, 4.924, 19.873], [2.872, 1.056, 20.252], [9.888, 2.774, 23.962], [9.879, 9.091, 19.738], [4.067, 0.183, 15.808], [9.952, 9.012, 15.136], [7.464, 10.225, 17.159], [7.062, 8.18, 14.542], [2.87, 3.869, 20.06], [1.594, 8.923, 18.085], [0.422, 9.804, 14.987], [0.315, 10.42, 12.222], [4.542, 2.496, 14.369], [1.12, 2.722, 14.499], [4.517, 4.661, 15.989], [1.593, 6.192, 18.166], [7.785, 9.002, 17.774], [10.049, 7.624, 17.469], [8.273, 4.332, 12.517], [6.63, 3.274, 16.721], [4.598, 8.819, 18.15]]}, "structure_after_r2SCAN": {"cell_angstrom": [10.5, 10.5, 29.0], "elements": "Si Si Si O O O O O Si O O O O O O O O O Si O Si O O O Si O O O O O Si O Si O O Si Si O Si Si Si O O O Si O O O Si O O Si O Si Si O O O O O O O O Si O O O Si Si O Si Si Hf O O Hf Hf O Hf O O O O O O Hf O Hf O Hf Hf O O Hf Hf O O O O Hf O O Hf O O O O Hf Hf Hf O Hf O O O O O Hf O O O O O Hf O Hf Hf O Hf O O O Hf O Hf O O O O O Hf O O O Ba O B Ba O O B O O Ba Ba O O Ba Ba O O", "tags": "10100011001001011011010010101011010110001111011001101101000110010101100012212221222112122222121212221112112111221111212111212122111122222121112111111111111111111", "positions_angstrom": [[5.464, 7.892, 11.077], [5.356, 6.507, 5.655], [5.562, 1.501, 8.969], [4.18, 5.397, 5.494], [1.628, 4.806, 5.422], [1.114, 8.47, 7.589], [4.492, 1.917, 10.108], [5.267, 3.916, 12.108], [8.049, 5.33, 5.866], [6.78, 2.412, 8.319], [9.58, 2.211, 12.767], [6.089, 2.103, 5.803], [2.906, 4.525, 7.718], [3.19, 2.287, 12.123], [0.042, 10.028, 5.79], [0.192, 4.646, 11.806], [5.853, 6.367, 11.578], [6.75, 5.894, 5.061], [2.88, 5.594, 8.956], [6.295, 9.081, 11.807], [1.043, 8.726, 5.996], [5.629, 8.02, 9.488], [2.514, 9.02, 5.437], [9.442, 9.755, 8.123], [0.56, 1.916, 9.221], [4.476, 9.098, 7.341], [3.925, 8.006, 11.432], [7.927, 3.803, 6.375], [2.85, 10.34, 11.392], [8.487, 1.21, 6.572], [0.315, 4.76, 10.248], [2.01, 1.41, 9.673], [0.017, 8.71, 8.746], [3.694, 7.94, 14.182], [3.513, 2.834, 5.781], [3.127, 1.337, 10.799], [9.626, 1.0, 11.775], [0.571, 7.324, 5.336], [4.574, 1.642, 6.154], [4.758, 7.742, 8.175], [4.726, 2.476, 12.771], [9.886, 1.385, 10.196], [6.356, 0.331, 9.798], [5.733, 1.21, 12.292], [0.358, 5.767, 5.775], [0.683, 3.49, 9.314], [0.851, 9.138, 10.044], [5.62, 6.753, 7.237], [9.351, 6.058, 8.301], [1.49, 5.804, 9.749], [9.276, 5.076, 9.588], [4.083, 9.208, 5.76], [4.01, 5.127, 10.064], [3.141, 7.523, 12.796], [9.804, 0.37, 6.994], [9.593, 7.452, 9.069], [4.896, 7.964, 5.036], [0.142, 5.61, 7.396], [4.504, 1.344, 7.759], [8.172, 0.223, 11.768], [3.403, 5.842, 12.605], [0.369, 1.413, 7.699], [4.37, 0.25, 5.336], [4.562, 5.29, 11.577], [9.456, 5.36, 5.04], [1.665, 8.147, 12.405], [3.315, 7.041, 8.341], [1.435, 9.489, 11.507], [6.617, 0.155, 11.4], [8.207, 6.273, 7.187], [3.06, 4.377, 6.095], [7.349, 2.369, 6.783], [6.372, 8.023, 17.795], [10.007, 5.688, 23.463], [6.511, 8.494, 23.519], [8.281, 10.591, 19.408], [1.261, 9.646, 23.088], [10.009, 10.937, 23.464], [8.258, 4.395, 23.092], [7.096, 10.808, 15.56], [1.259, 8.176, 21.697], [1.258, 5.651, 21.505], [3.008, 5.688, 23.459], [6.203, 7.856, 15.89], [6.457, 4.276, 19.645], [3.009, 1.812, 21.989], [1.265, 1.466, 17.766], [8.261, 9.644, 23.092], [6.506, 3.245, 23.52], [6.508, 1.808, 21.994], [1.259, 4.396, 23.087], [8.257, 2.924, 21.706], [8.107, 1.312, 17.567], [3.01, 7.062, 21.989], [8.109, 5.547, 19.445], [4.768, 10.901, 21.506], [4.704, 6.734, 17.878], [3.01, 8.498, 23.514], [4.764, 5.652, 21.507], [4.76, 4.395, 23.09], [0.811, 3.925, 18.51], [3.064, 6.841, 19.932], [1.338, 10.609, 19.308], [8.26, 8.175, 21.703], [6.546, 9.516, 19.462], [8.391, 5.8, 14.532], [8.258, 5.648, 21.509], [3.107, 8.113, 18.311], [8.359, 4.827, 16.219], [2.915, 2.917, 18.088], [4.762, 8.176, 21.701], [10.007, 1.809, 21.992], [3.085, 9.504, 19.794], [1.69, 0.418, 14.702], [9.81, 3.462, 16.024], [6.53, 6.831, 19.786], [8.258, 10.899, 21.51], [6.408, 2.89, 18.122], [6.508, 5.686, 23.466], [9.858, 1.634, 19.755], [7.983, 6.436, 17.574], [2.596, 3.566, 16.291], [1.258, 10.901, 21.505], [10.062, 2.576, 17.872], [10.012, 8.497, 23.515], [4.8, 10.694, 19.374], [4.763, 9.646, 23.09], [1.257, 2.924, 21.698], [1.379, 5.582, 19.397], [4.764, 1.541, 17.804], [6.545, 1.565, 19.797], [9.983, 6.419, 19.743], [6.51, 7.059, 21.993], [4.76, 2.926, 21.7], [10.008, 7.06, 21.991], [6.51, 10.936, 23.468], [3.01, 10.938, 23.458], [4.736, 4.03, 17.893], [3.007, 3.248, 23.513], [8.508, 3.905, 18.307], [4.747, 5.404, 19.424], [2.998, 1.528, 19.804], [10.01, 3.247, 23.517], [10.015, 9.592, 19.351], [4.414, 0.058, 15.397], [10.199, 9.419, 14.994], [7.712, 10.715, 16.708], [7.828, 8.542, 14.281], [3.016, 4.335, 19.604], [1.716, 9.384, 17.68], [0.7, 10.163, 14.838], [0.274, 10.399, 12.192], [4.597, 2.566, 14.314], [1.236, 3.056, 14.232], [4.505, 5.222, 15.593], [1.76, 6.627, 17.752], [7.993, 9.505, 17.367], [10.183, 8.012, 17.256], [8.269, 4.399, 12.47], [6.757, 3.782, 16.241], [4.694, 9.318, 17.749]]}, "run_times": ["melt and quench of 2 cells with the learned potential PET-MAD, 64 runs (161 atoms): 2,412 to 5,776 s each on 4 vCPUs (AMD EPYC, Intel Xeon).", "r²SCAN relaxation, 127 runs (161 atoms): 145 to 1,361 s each on 16 vCPUs (AMD EPYC, Intel Xeon).", "HSE06 single point, 4 runs (161 atoms): 415 to 1,049 s each on 16 vCPUs (AMD EPYC, Intel Xeon)."]}